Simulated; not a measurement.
{"material": "Im-3m Cr(110) on I-42d CdSiAs₂(101)", "family": "metals on semiconductors and insulators", "design": {"substrate": "CdSiAs2", "film": "Cr", "fit": 1}, "method": "One abrupt interface between two stoichiometric slabs in vacuum, at 0 K, with the film strained to the substrate. Indices are on the axes of each space group's standard setting. Each crystal was relaxed beforehand in r²SCAN+rVV10 in VASP. The learned potential PET-MAD ranked its faces and endings, and with D3 chose the arrangement, and but for magnetic metals and some other magnets set the film's thinning and inner displacements and each slab's far face, which DFT holds as they are. r²SCAN+rVV10 in our DFT code (PAW, 480 eV, dipole correction) relaxed up to 6 Å on each side of the interface, and the same atoms of each slab alone, for up to three pairs of endings. The values are those of the pair with the highest work of separation less the cost of its two cuts, which is the potential's less what the bare slabs gain in DFT. Band edges are those of the unstrained bulk crystals in HSE06, plus any spin–orbit shift from r²SCAN in VASP, lined up by the atoms' potentials in each slab's middle, and followed to the interface along any field there.", "check_against_measurements": {"summary": "The barriers were compared with published measurements on 249 pairs, whatever face was measured and with a pair's two barriers related by its measured gap, and were 0.45 eV off for electrons and 0.53 for holes (root mean square), with the largest misses on wide gaps. Their differences between two substrates under one metal beat predicting none, though for electrons only narrowly without the gaps of over 5 eV, but those between two metals on one substrate didn't: they were 0.44 eV off against 0.38, though 70% of those measured at 0.2 eV or more had the right sign. The works were compared with those of 62 pairs, mostly from liquid drops on ceramics or glass and then raised by 28% (the median by which the solid metals' calculated surface energies exceed their liquids' measured surface tensions), and were 0.76 J/m² too high on average, most of all on nitrides, SiC and diamond, and their differences were worse than predicting none (1.04 against 0.54 J/m²). The dipole is unchecked. Where two metals' barriers were calculated to differ by 0.65 eV or more, the measured difference was typically a third of that, so a ranking of metals is the calculation's, and may not hold in real contacts. The 25 electron barriers that were calculated at 0.6 eV or less, with 1.5 eV or more for holes, were 0.5 eV too low on average. About a fifth of the library was added after this comparison: most of its magnets, ordered alloys and semimetals, every crystal of over 24 atoms, and those with Pr, Nd or a noble gas. Eleven electron barriers with those metals, seven of them Cr's, were then 0.77 eV off, or 0.43 without Cr on BN, which was 2.2 eV too low. Three more were stopped unfinished.", "properties": {"electron barrier": {"bar": "missed, with an error in a change of substrate of 0.63 eV, against a bar of 0.40 and 1.31 for predicting no change", "least_change_taken_as_resolved": "0.65 eV"}, "hole barrier": {"bar": "missed, with an error in a change of substrate of 0.80 eV, against a bar of 0.40 and 1.71 for predicting no change", "least_change_taken_as_resolved": "0.8 eV"}}, "failed": {"a barrier's change between two metals on one substrate": "an error of 0.44 eV, against a bar of 0.40 and 0.38 for predicting no change", "work of separation": "an error in a change of 1.04 J/m², against a bar of 0.45 and 0.54 for predicting no change"}}, "known_limit": "Against measurements of liquid metals on crystals with a gap, this method's works of separation did worse than predicting no change. They are those of ideal, clean faces, and can be many times the measured ones, above all on diamond, SiC and nitrides. Our DFT code often warns that a k-mesh, which is shifted off Γ, lacks the crystal's symmetry. For 107 bulk crystals with that warning, the HSE06 gaps were within 0.1 eV of VASP's. Its effect on the slabs is untested.", "warnings": ["r²SCAN makes chromium's moments several times too large, and its real order is a spin-density wave, so these values needn't be real chromium's.", "Chromium's calculated lattice constant is 2.3% over the measured one, so the strains aren't real chromium's.", "Nothing tests how far the two crystals would react in time, or whether this interface could be grown. Other faces, endings or oxygen contents can give very different values."], "caution": "Some of these results are doubtful; see the notes after them.", "substrate": {"formula": "CdSiAs2", "space_group": "I-42d", "lattice_lengths_A": [5.9, 5.9, 10.918], "face": "(101)", "cells_in_the_ending": 2, "outer_planes_before_relaxing": "Cd, As at 0.6 Å, Cd at 1.3 Å, As₂ at 2.2 Å", "on_the_relaxed_bare_face": "each element's outermost atom lies at a depth of 0.0 Å for As, 0.5 Å for Cd and 2.1 Å for Si", "hse06_gap_eV": 1.45, "r2scan_rvv10_gap_without_spin_orbit_coupling_eV": 1.13, "spin_orbit_coupling_included": true, "bare_ionisation_energy_eV": 5.1, "bare_electron_affinity_eV": 3.65}, "film": {"formula": "Cr", "space_group": "Im-3m", "lattice_lengths_A": [2.951, 2.951, 2.951], "face": "(110)", "cells_in_the_ending": 1, "outer_planes_before_relaxing": "Cr₂, Cr₂ at 2.1 Å", "space_group_note": "The group is that without the spins. The cell was relaxed in a magnetic order of lower symmetry.", "note": "The lattice lengths are the unstrained crystal's, and the bare levels the strained film's.", "bare_work_function_eV": 4.83}, "fit": "6 cells of Cr(110) on 2 of CdSiAs₂(101), with [001] along [010], in 73.2 Å² and 152 atoms; the film is strained by +0.0% and −0.9% in the plane and +0.5% along its normal", "values": {"electron_barrier_eV": 0.97, "hole_barrier_eV": 0.49, "work_of_separation_J_per_m2": 1.97, "shortest_distance_across_A": 2.43, "interface_dipole_eV": 0.21}, "standard_errors": {}, "definitions": {"electron_barrier_eV": "The substrate's conduction edge less the Fermi level.", "hole_barrier_eV": "The Fermi level less the substrate's valence edge.", "work_of_separation_J_per_m2": "The energy to part the interface into two relaxed slabs, with the film still strained.", "shortest_distance_across_A": "The shortest distance between an atom of the substrate and one of the film.", "interface_dipole_eV": "How far joining raises the film's levels against the substrate's, from where a common vacuum level puts them."}, "search": ["the learned potential PET-MAD, with D3's dispersion, relaxed 32 placings, and has a work of separation of 2.34 J/m² for this one", "CdSiAs₂(101) is made neutral by a partly filled outer plane, and ends, before relaxing and in 2 cells of its face, in Cd, As at 0.6 Å, Cd at 1.3 Å, As₂ at 2.2 Å", "Cr ends, before relaxing and in one cell of its face, in Cr₂, Cr₂ at 2.1 Å", "the potential has no spin, and was given V in place of Cr", "in the search, magnetic Cr kept its bulk's structure throughout"], "other_endings": [], "bonding": "shortest distance across 2.43 Å (Cr–As, the film's atom first); contacts within 1.17 times their covalent radii and 0.7 Å of both atoms' shortest: Cr–As 13.7 per nm² at 2.43–2.78 Å, Cr–Si 4.1 per nm² at 2.44–2.53 Å, Cr–Cd 9.6 per nm² at 2.68–3.08 Å", "magnetism": ["bulk Cr is antiferromagnetic, with 2.7 µB on Cr, which came lowest from 3 collinear starts in VASP's r²SCAN before it was relaxed, by 293 meV for each magnetic atom; longer and non-collinear orders weren't tried, and the real crystal's may differ", "in our DFT code's spheres, which differ from VASP's, its magnetic atoms nearest the interface have 2.4 to 3.1 µB on Cr, against 3.0 µB on Cr at the bare face; inside the slab they have 2.4 to 2.5 µB on Cr", "Cr's cells are counted as magnetic ones, and its slab's moments needn't cancel", "with spins started as in the bulk, the joined cell has −0.1 µB, and its parts 0.0"], "moments_of_the_structures_atoms_bohr_magnetons": [-0.0, -0.0, -0.0, -0.0, -0.0, -0.0, -0.0, -0.0, -0.0, -0.0, 0.0, -0.0, -0.0, -0.0, -0.0, -0.0, -0.0, -0.0, -0.0, 0.0, -0.0, -0.0, -0.0, -0.0, -0.0, -0.0, -0.0, -0.0, -0.0, -0.0, -0.0, 0.0, -0.0, -0.0, -0.0, -0.0, -0.0, -0.0, 0.0, -0.0, -0.0, -0.0, -0.0, -0.0, 0.0, -0.0, -0.0, -0.0, -0.0, -0.0, 0.0, -0.0, 0.0, -0.0, -0.0, -0.0, 0.0, -0.0, -0.0, -0.0, -0.0, -0.0, -0.0, -0.0, 0.0, -0.0, -0.0, -0.0, -0.01, -0.0, -0.01, -0.04, -0.01, -0.05, 0.03, 0.09, -0.06, -0.01, 0.06, -0.01, 2.98, -2.98, 2.51, -2.51, 2.46, -2.46, 2.41, -2.46, 2.45, -2.32, 2.44, -2.77, 2.97, -2.97, 2.51, -2.51, 2.48, -2.48, 2.47, -2.45, 2.45, -2.41, 3.12, -2.64, 2.97, -2.97, 2.51, -2.51, 2.46, -2.47, 2.44, -2.43, 2.44, -2.37, 2.47, -2.76, 2.97, -2.98, 2.51, -2.51, 2.47, -2.45, 2.42, -2.45, 2.46, -2.3, 2.5, -2.51, 2.98, -2.98, 2.51, -2.51, 2.48, -2.48, 2.49, -2.47, 2.48, -2.45, 2.41, -2.58, 2.98, -2.97, 2.51, -2.51, 2.45, -2.47, 2.46, -2.44, 2.43, -2.45, 2.68, -2.64], "structure": {"cell_A": [[5.9, 0.0, 0.0], [0.0, 12.41, 0.0], [0.0, 0.0, 51.2]], "symbols": "Cd As Cd As As Si Si As As Si Si As As Cd Cd As As Cd Cd As As Si Si As As Si Si As As Cd Cd As As Cd Cd As As Si Si As As Si Si As As Cd Cd As As Cd Cd As As Si Si As As Si Si As As Cd Cd As As Cd Cd As As Si Si As As Si Si As As Cd As Cd Cr Cr Cr Cr Cr Cr Cr Cr Cr Cr Cr Cr Cr Cr Cr Cr Cr Cr Cr Cr Cr Cr Cr Cr Cr Cr Cr Cr Cr Cr Cr Cr Cr Cr Cr Cr Cr Cr Cr Cr Cr Cr Cr Cr Cr Cr Cr Cr Cr Cr Cr Cr Cr Cr Cr Cr Cr Cr Cr Cr Cr Cr Cr Cr Cr Cr Cr Cr Cr Cr Cr Cr", "substrate_atoms": 80, "positions_from_the_learned_potential_A": [[2.83, 5.12, 7.19], [0.9, 6.64, 6.72], [2.5, 8.33, 7.99], [1.25, 10.63, 8.28], [4.67, 3.94, 8.44], [2.62, 12.16, 9.36], [0.03, 5.95, 8.79], [4.63, 7.86, 9.48], [1.67, 1.82, 9.2], [5.86, 9.78, 10.08], [3.01, 3.57, 10.12], [4.48, 11.65, 10.61], [1.49, 5.36, 10.58], [0.1, 1.31, 11.33], [2.93, 7.39, 11.45], [1.22, 9.31, 12.04], [4.2, 3.09, 12.09], [2.95, 11.2, 12.71], [0.0, 4.99, 12.71], [1.48, 0.8, 13.57], [4.42, 7.01, 13.57], [2.95, 2.59, 14.01], [0.0, 8.8, 14.01], [4.66, 10.7, 14.65], [1.71, 4.5, 14.65], [0.0, 0.19, 15.3], [2.95, 6.4, 15.3], [4.42, 1.98, 15.74], [1.48, 8.19, 15.74], [0.0, 4.0, 16.6], [2.95, 10.2, 16.6], [1.24, 12.1, 17.25], [4.19, 5.9, 17.25], [2.95, 1.59, 17.9], [0.0, 7.8, 17.9], [1.48, 3.61, 18.76], [4.42, 9.81, 18.76], [2.95, 5.4, 19.2], [0.0, 11.6, 19.2], [4.66, 1.09, 19.84], [1.71, 7.3, 19.84], [0.0, 3.0, 20.49], [2.95, 9.2, 20.49], [4.42, 4.79, 20.93], [1.48, 10.99, 20.93], [0.0, 6.8, 21.79], [2.95, 0.6, 21.79], [1.24, 2.5, 22.44], [4.19, 8.7, 22.44], [2.95, 4.4, 23.09], [0.0, 10.6, 23.09], [1.48, 6.41, 23.95], [4.42, 0.21, 23.95], [2.95, 8.2, 24.39], [0.0, 2.0, 24.39], [4.66, 3.9, 25.04], [1.71, 10.1, 25.04], [0.0, 5.8, 25.68], [2.95, 12.01, 25.68], [4.42, 7.59, 26.12], [1.48, 1.38, 26.12], [0.0, 9.61, 26.98], [2.95, 3.4, 26.98], [1.23, 5.34, 27.67], [4.24, 11.53, 27.64], [2.95, 7.33, 28.32], [0.22, 0.8, 28.33], [1.51, 9.3, 29.13], [4.52, 2.81, 28.87], [3.04, 10.96, 29.59], [5.68, 4.79, 29.47], [4.31, 6.45, 30.43], [1.63, 0.24, 30.49], [5.88, 7.15, 32.06], [3.22, 1.96, 30.6], [4.2, 10.2, 31.98], [2.83, 3.72, 32.08], [1.27, 9.46, 31.65], [4.64, 0.9, 32.08], [0.1, 3.7, 31.68], [1.4, 1.47, 44.48], [2.88, 3.53, 44.48], [1.4, 3.53, 42.39], [2.88, 1.47, 42.39], [1.4, 1.47, 40.29], [2.88, 3.53, 40.29], [1.4, 3.53, 38.19], [2.88, 1.47, 38.19], [1.4, 1.47, 36.1], [2.88, 3.53, 36.1], [1.4, 3.53, 34.0], [2.88, 1.47, 34.0], [1.4, 9.74, 44.48], [2.88, 11.81, 44.48], [1.4, 11.81, 42.39], [2.88, 9.74, 42.39], [1.4, 9.74, 40.29], [2.88, 11.81, 40.29], [1.4, 11.81, 38.19], [2.88, 9.74, 38.19], [1.4, 9.74, 36.1], [2.88, 11.81, 36.1], [1.4, 11.81, 34.0], [2.88, 9.74, 34.0], [1.4, 5.6, 44.48], [2.88, 7.67, 44.48], [1.4, 7.67, 42.39], [2.88, 5.6, 42.39], [1.4, 5.6, 40.29], [2.88, 7.67, 40.29], [1.4, 7.67, 38.19], [2.88, 5.6, 38.19], [1.4, 5.6, 36.1], [2.88, 7.67, 36.1], [1.4, 7.67, 34.0], [2.88, 5.6, 34.0], [4.35, 1.47, 44.48], [5.83, 3.53, 44.48], [4.35, 3.53, 42.39], [5.83, 1.47, 42.39], [4.35, 1.47, 40.29], [5.83, 3.53, 40.29], [4.35, 3.53, 38.19], [5.83, 1.47, 38.19], [4.35, 1.47, 36.1], [5.83, 3.53, 36.1], [4.35, 3.53, 34.0], [5.83, 1.47, 34.0], [4.35, 9.74, 44.48], [5.83, 11.81, 44.48], [4.35, 11.81, 42.39], [5.83, 9.74, 42.39], [4.35, 9.74, 40.29], [5.83, 11.81, 40.29], [4.35, 11.81, 38.19], [5.83, 9.74, 38.19], [4.35, 9.74, 36.1], [5.83, 11.81, 36.1], [4.35, 11.81, 34.0], [5.83, 9.74, 34.0], [4.35, 5.6, 44.48], [5.83, 7.67, 44.48], [4.35, 7.67, 42.39], [5.83, 5.6, 42.39], [4.35, 5.6, 40.29], [5.83, 7.67, 40.29], [4.35, 7.67, 38.19], [5.83, 5.6, 38.19], [4.35, 5.6, 36.1], [5.83, 7.67, 36.1], [4.35, 7.67, 34.0], [5.83, 5.6, 34.0]], "relaxed_positions_A": [[2.83, 5.12, 7.19], [0.9, 6.64, 6.72], [2.5, 8.33, 7.99], [1.25, 10.63, 8.28], [4.67, 3.94, 8.44], [2.62, 12.16, 9.36], [0.03, 5.95, 8.79], [4.63, 7.86, 9.48], [1.67, 1.82, 9.2], [5.86, 9.78, 10.08], [3.01, 3.57, 10.12], [4.48, 11.65, 10.61], [1.49, 5.36, 10.58], [0.1, 1.31, 11.33], [2.93, 7.39, 11.45], [1.22, 9.31, 12.04], [4.2, 3.09, 12.09], [2.95, 11.2, 12.71], [0.0, 4.99, 12.71], [1.48, 0.8, 13.57], [4.42, 7.01, 13.57], [2.95, 2.59, 14.01], [0.0, 8.8, 14.01], [4.66, 10.7, 14.65], [1.71, 4.5, 14.65], [0.0, 0.19, 15.3], [2.95, 6.4, 15.3], [4.42, 1.98, 15.74], [1.48, 8.19, 15.74], [0.0, 4.0, 16.6], [2.95, 10.2, 16.6], [1.24, 12.1, 17.25], [4.19, 5.9, 17.25], [2.95, 1.59, 17.9], [0.0, 7.8, 17.9], [1.48, 3.61, 18.76], [4.42, 9.81, 18.76], [2.95, 5.4, 19.2], [0.0, 11.6, 19.2], [4.66, 1.09, 19.84], [1.71, 7.3, 19.84], [0.0, 3.0, 20.49], [2.95, 9.2, 20.49], [4.42, 4.79, 20.93], [1.48, 10.99, 20.93], [0.0, 6.8, 21.79], [2.95, 0.6, 21.79], [1.24, 2.5, 22.44], [4.19, 8.7, 22.44], [2.95, 4.4, 23.09], [0.0, 10.6, 23.09], [1.48, 6.41, 23.95], [4.42, 0.21, 23.95], [2.95, 8.2, 24.39], [0.0, 2.0, 24.39], [4.66, 3.9, 25.04], [1.71, 10.1, 25.04], [0.0, 5.8, 25.68], [2.95, 12.01, 25.68], [4.42, 7.59, 26.12], [1.48, 1.38, 26.12], [0.0, 9.61, 26.98], [2.95, 3.4, 26.98], [1.19, 5.29, 27.7], [4.28, 11.58, 27.62], [2.9, 7.27, 28.27], [0.23, 0.89, 28.36], [1.51, 9.29, 29.12], [4.46, 2.82, 28.91], [2.94, 11.03, 29.46], [5.7, 4.74, 29.57], [4.27, 6.41, 30.42], [1.62, 0.26, 30.52], [5.76, 7.13, 32.08], [3.28, 1.91, 30.7], [4.28, 10.36, 31.88], [2.93, 3.69, 32.19], [1.4, 9.28, 31.65], [4.79, 0.7, 32.03], [0.2, 3.68, 31.8], [1.41, 1.48, 44.46], [2.88, 3.55, 44.46], [1.41, 3.55, 42.36], [2.88, 1.48, 42.36], [1.41, 1.48, 40.27], [2.88, 3.55, 40.27], [1.41, 3.55, 38.19], [2.89, 1.47, 38.18], [1.43, 1.47, 36.08], [2.91, 3.55, 36.14], [1.46, 3.55, 34.17], [2.96, 1.53, 33.95], [1.41, 9.75, 44.46], [2.88, 11.82, 44.46], [1.41, 11.82, 42.36], [2.88, 9.75, 42.36], [1.41, 9.75, 40.27], [2.88, 11.82, 40.27], [1.4, 11.81, 38.16], [2.87, 9.76, 38.16], [1.39, 9.75, 36.03], [2.87, 11.82, 36.04], [1.41, 11.81, 33.86], [2.88, 9.72, 33.96], [1.41, 5.62, 44.46], [2.88, 7.69, 44.46], [1.41, 7.69, 42.36], [2.88, 5.62, 42.36], [1.41, 5.62, 40.27], [2.88, 7.69, 40.27], [1.4, 7.7, 38.17], [2.88, 5.62, 38.19], [1.41, 5.63, 36.11], [2.85, 7.69, 36.08], [1.34, 7.65, 33.94], [2.91, 5.64, 33.97], [4.36, 1.48, 44.46], [5.83, 3.55, 44.46], [4.36, 3.55, 42.36], [5.83, 1.48, 42.36], [4.36, 1.48, 40.27], [5.83, 3.55, 40.27], [4.36, 3.54, 38.19], [5.84, 1.47, 38.18], [4.38, 1.46, 36.09], [5.86, 3.55, 36.15], [4.43, 3.57, 34.12], [5.88, 1.56, 34.03], [4.36, 9.75, 44.46], [5.83, 11.82, 44.46], [4.36, 11.82, 42.36], [5.83, 9.75, 42.36], [4.36, 9.75, 40.27], [5.83, 11.82, 40.27], [4.35, 11.82, 38.16], [5.83, 9.76, 38.16], [4.34, 9.76, 36.08], [5.84, 11.81, 36.04], [4.32, 11.8, 34.02], [5.74, 9.68, 33.92], [4.36, 5.62, 44.46], [5.83, 7.69, 44.46], [4.36, 7.69, 42.36], [5.83, 5.62, 42.36], [4.36, 5.62, 40.27], [5.83, 7.69, 40.27], [4.35, 7.7, 38.18], [5.83, 5.63, 38.19], [4.35, 5.63, 36.12], [5.82, 7.69, 36.09], [4.31, 7.67, 34.05], [5.82, 5.6, 34.09]], "largest_force_eV_per_A": 0.136}, "notes_on_the_results": {"warnings": ["CdSiAs₂'s bare levels, and so the dipole, are those of its partly filled plane, and may be far from a real surface's. So may the line-up, where the crystals hardly bond.", "The joined cell has rearranged, moving an atom of Cd in CdSiAs₂ by 3.5 Å, and another search could end elsewhere.", "The crystals have begun to react or mix, and the values include that. These atoms have lost at least half of their shortest bonds to their own crystal, and are bonded to the other: 1 Si of CdSiAs₂ (from As to Cr) and 2 As of CdSiAs₂ (from Cd to Cr)."]}, "run_times": ["structure search with the learned potential PET-MAD and D3 (152 atoms): 453 s on 16 vCPUs (AMD EPYC).", "r²SCAN+rVV10 potentials and edges of a bulk crystal in our DFT code (8 atoms): 9 s on 16 vCPUs (Intel Xeon).", "HSE06 band edges of a bulk crystal in our DFT code (8 atoms): 12 s on 16 vCPUs (AMD EPYC).", "r²SCAN+rVV10 relaxation of a slab in our DFT code (152 atoms): 2,163 s on 60 vCPUs (Intel Xeon).", "r²SCAN+rVV10 single point of a slab in our DFT code (152 atoms): 418 s on 60 vCPUs (Intel Xeon).", "r²SCAN+rVV10 relaxation of a slab in our DFT code, 2 runs (72 to 80 atoms): 20 to 189 s each on 16 vCPUs (AMD EPYC).", "r²SCAN+rVV10 single point of a slab in our DFT code, 2 runs (72 to 80 atoms): 13 to 99 s each on 16 vCPUs (AMD EPYC)."]}